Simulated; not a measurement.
{"formula": "TiCo4Al3", "space_group": "I4/mmm", "property": "relaxed structure and formation energy", "method": {"name": "r²SCAN", "program": "dft", "known_error": "On magnetic metals in our tests, it missed measured formation enthalpies by 0.08 eV per atom and volumes by 2% on average. Its competing phases and elements may have used one too. Put on one zero, their energies agreed within 0.13 meV per atom in nine of ten, but about one magnetic run in fifty ended in another state."}, "notes": ["A learned potential took the relaxation's first steps, and DFT finished it. No distortion of lower symmetry was looked for, except any that an order of spins or orbitals brings, so the crystal may be unstable against one.", "The hull is built from a list of measured and predicted phases of these elements, in the same method. Most of those were relaxed by a learned potential and then loosely by DFT, which in a few left the potential's cell as it was.", "In our tests the cohesive energies of 22 transition metals missed by 0.4 eV per atom on average, and a compound carries its elements' errors in proportion.", "The states at the Fermi level are averaged over about 0.1 eV.", "A label such as Al1 counts that element's sites, in the structure's order.", "The formation energy is relative to ω-Ti (lower in r²SCAN than its usual form), ferromagnetic fcc Co (lower in r²SCAN than its usual form) and fcc Al.", "Our list of phases has no other structure of this formula, so none was compared.", "r²SCAN puts the magnetic metals Cr, Fe and Co too low in energy beside many of their compounds, so one that has been made can seem unstable, most of all where that element is among its competing phases. In our tests, the formation energies of CoSb, Co₂P, Zr₂Co, HfCo₂, FeGe, FeSi and Cr₃Si lay about 0.1 to 0.2 eV per atom above measured ones, but those of Pt's alloys with Cr or Fe (CrPt₃, FePt, FePt₃ and Fe₃Pt) lay about as far below.", "r²SCAN can give a metal moments that are too large, or that the real one lacks, and can choose the wrong order."], "values": {"formation_energy_eV_per_atom": -0.557, "energy_above_hull_meV_per_atom": 14, "cohesive_energy_eV_per_atom": 4.85, "band_gap_eV": 0.0, "states_at_fermi_level_per_eV_per_atom": 0.25, "unenhanced_sommerfeld_coefficient_mJ_per_K2_per_mol_of_atoms": 0.6, "density_g_per_cm3": 6.39, "volume_Å3_per_atom": 11.85, "magnetic_order": "antiferromagnetic", "kind_of_order_is_decided_in_this_method": true, "net_moment_μB_per_formula_unit": 0.0, "dimensions_of_bonding": 3, "is_polar": false, "nearest_neighbours_Å": {"Co–Al": 2.47, "Ti–Co": 2.5}, "neighbours": {"Ti": "8 Co at 2.50 Å and 6 Al (2 at 2.85 and 4 at 2.90 Å)", "Co": "6 Al (2 at 2.47, 2 at 2.49 and 2 at 2.50 Å), 2 Ti at 2.50 Å and 6 Co (1 at 2.80, 1 at 2.85 and 4 at 2.90 Å)", "Al1": "8 Co at 2.50 Å, 2 Al at 2.80 Å and 4 Ti at 2.90 Å", "Al2": "8 Co (4 at 2.47 and 4 at 2.49 Å), 5 Al (1 at 2.80 and 4 at 2.90 Å) and 1 Ti at 2.85 Å"}, "lowest_mixture_of_other_formulas": [{"formula": "CoAl", "space_group": "Pm-3m", "share_of_atoms": 0.5, "formation_energy_eV_per_atom": -0.537, "structure_is_from": "the Materials Project"}, {"formula": "Co2TiAl", "space_group": "Fm-3m", "share_of_atoms": 0.5, "formation_energy_eV_per_atom": -0.604, "structure_is_from": "the Materials Project"}], "energy_above_that_mixture_meV_per_atom": 14}, "structure": {"cell": {"a": 4.096, "c": 11.3}, "sites": [["Ti", "2a", 0, 0, 0], ["Co", "8g", 0, 0.5, 0.1262], ["Al", "2b", 0, 0, 0.5], ["Al", "4e", 0, 0, 0.2518]], "relaxed_in": "r²SCAN", "before_relaxation": {"source": "a calculated one from the Alexandria database", "space_group": "I4/mmm", "cell": {"a": 4.074, "c": 11.555}, "sites": [["Ti", "2a", 0, 0, 0], ["Co", "8g", 0, 0.5, 0.1261], ["Al", "2b", 0, 0, 0.5], ["Al", "4e", 0, 0, 0.2514]]}}, "notes_on_the_results": {"notes": ["The relaxed crystal is itself among the listed phases, one from Alexandria.", "Its electrons could fill whole bands, but these overlap the next by at least 1.50 eV."]}, "run_times": {"relaxation_and_ground_state": ["The learned potential PET-OMat, first guess at the structure, which DFT may not use (8 atoms): 14 s on 4 vCPUs (AMD EPYC).", "r²SCAN single point, 9 runs: from 8 s (8 atoms, 512 k-points, light settings) to 25 s (8 atoms, 864 k-points, spin-polarised) on 4 vCPUs, summing to 2.3 min.", "r²SCAN single point, 5 runs (16 atoms, spin-polarised): from 11 s (256 k-points, light settings) to 19 s (432 k-points) on 16 vCPUs (AMD EPYC), summing to 71 s.", "r²SCAN relaxation, 5 runs (spin-polarised): from 11 s (8 atoms, 400 k-points, 6 steps) to 27 s (16 atoms, 432 k-points, 4 steps) on 16 vCPUs (AMD EPYC), summing to 90 s.", "r²SCAN single point, 5 runs (spin-polarised, light settings): from 2.4 min (16 atoms, 256 k-points) to 6.7 min (8 atoms, 512 k-points) on 4 vCPUs, summing to 23 min.", "r²SCAN single point (16 atoms, 256 k-points, spin-polarised, light settings): 19 s on 16 vCPUs (AMD EPYC).", "r²SCAN single point with band energies (8 atoms, 864 k-points, bands at 187 k-points, spin-polarised): 21 s on 16 vCPUs (AMD EPYC).", "Together these used 2.6 vCPU-hours."]}}